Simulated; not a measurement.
{"formula": "BBr3", "space_group": "P6_3/m", "property": "Bader charges", "method": {"name": "r²SCAN+rVV10, with Bader's analysis of the density", "program": "our DFT code", "known_error": "In our tests on over 100 crystals, our DFT code's and VASP's mean charges of an element differed by 0.01 e in the median, and by about 0.3 e at most, in perchlorates, where our DFT code's match a calculation with all the electrons."}, "notes": ["A Bader charge is not an oxidation state: in a salt it's usually smaller, and in an alloy it also counts how the atoms share the space.", "Our own script averages the atoms' charges, and gives any maximum of the density on a bond between two like atoms of a non-metal or metalloid to those atoms.", "The remaining notes are on the crystal's structure and ground state.", "In a crystal of molecules, the gap in r²SCAN+rVV10 was typically 35 to 45% narrower than by G₀W₀ in our tests."], "values": {"mean_charges_e": {"B": 1.73, "Br": -0.58}, "mean_basin_volumes_Å3": {"B": 5.1, "Br": 37.8}}, "structure": {"cell": {"a": 6.391, "c": 6.717}, "sites": [["B", "2c", "1/3", "2/3", 0.25], ["Br", "6h", 0.045, 0.3611, 0.25]], "relaxed_in": "r²SCAN+rVV10", "starting_structure": "a measured one from the Crystallography Open Database"}, "ground_state": {"method": "r²SCAN+rVV10", "program": "our DFT code", "energy_above_hull_meV_per_atom": 0, "magnetic_order": "none"}, "run_times": {"this_property": ["Our DFT code, r²SCAN+rVV10 single point with Bader charges (8 atoms, 6×6×6 k-mesh): 17 s on 4 vCPUs (Intel Xeon)."]}}